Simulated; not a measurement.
{"formula": "LaAuAl", "space_group": "Pnma", "property": "plasma frequency and Fermi velocity", "method": {"name": "r²SCAN", "program": "The DFT code and BoltzTraP2 26.3.1", "known_error": "In our tests on 28 metals, its plasma frequencies missed the measured ones by 13% in the median and were mostly too high, most of all in the magnets Fe and FeSn, at 1.7 and 2.6 times the measured."}, "notes": ["BoltzTraP2 interpolated the bands from 850 irreducible k-points. The sums over the Fermi surface are at 300 K, without spin–orbit coupling. The plasma frequency is Drude's, unscreened. All electrons are taken to have one mean free path λ, which isn't calculated. Correlations that make electrons heavier are left out.", "The remaining notes are on the crystal's structure and ground state.", "A real form can lie above another if it is made at high pressure or temperature. DFT can also misrank two forms, as r²SCAN puts rutile above anatase, and hcp Co above bcc."], "structure": {"cell": {"a": 7.728, "b": 4.668, "c": 7.704}, "sites": [["La", "4c", 0.0134, 0.25, 0.1904], ["Au", "4c", 0.3063, 0.25, 0.9079], ["Al", "4c", 0.1705, 0.25, 0.583]], "relaxed_in": "r²SCAN", "starting_structure": "a calculated one from the Materials Project"}, "values": {"plasma_frequency_eV": 3.04, "rms_fermi_velocity_1e5_m_per_s": 3.15, "resistivity_times_mean_free_path_1e-16_ohm_m2": 18.6, "lowest_plasma_frequency_eV": 2.81, "highest_plasma_frequency_eV": 3.22, "resistivity_times_mean_free_path_along_best_axis_1e-16_ohm_m2": 17.2, "resistivity_times_mean_free_path_along_worst_axis_1e-16_ohm_m2": 21.5}, "ground_state": {"method": "r²SCAN", "program": "dft", "energy_above_hull_meV_per_atom": 23, "magnetic_order": "none"}, "notes_on_the_results": {"notes": ["The plasma frequency is 3.22 eV along a, 3.07 along b and 2.81 along c, with a root mean square of 3.04.", "The resistivity times λ is 17.2 × 10⁻¹⁶ Ω m² along b, 17.6 along a and 21.5 along c, with a harmonic mean of 18.6.", "The remaining notes are on the crystal's structure and ground state.", "The crystal lies 23 meV per atom above another structure of this formula, one from OQMD in space group Imm2."]}, "run_times": {"this_property": ["r²SCAN single point with band energies, 7 runs (12 atoms, 160 k-points): from 9 s (bands at 54 k-points) to 2.5 min (bands at 850 k-points) on 16 vCPUs, summing to 4.4 min.", "BoltzTraP2, band interpolation and Boltzmann transport, 4 runs (12 atoms, 6 bands): from 2 s (141 irreducible k-points) to 7 s (850 irreducible k-points) on 4 vCPUs (AMD EPYC), summing to 17 s.", "Together these used 72 vCPU-minutes."]}}